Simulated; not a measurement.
{"formula": "Bi3SbO7", "space_group": "P-1", "property": "doping limits", "method": {"name": "r²SCAN supercells of the charged native defects, at one k-point, corrected for their size, and set against HSE06's band edges", "program": "VASP 6.6.1, with our DFT code for the band edges and the permittivity, and pydefect 0.10.1 for the correction", "known_error": "Where two crystals' limits differed by 0.75 eV or more, the one with the lower value had reached the higher measured carrier density in 26 of 26 p-type pairs, mostly against three oxides, and 36 of 47 n-type ones, and in wide gaps the limits can be too hopeful by 0.7 eV or more."}, "notes": ["The limits are from vacancies of Bi, Sb and O; interstitial Bi, Sb and O; the antisites O on Bi, O on Sb, Bi on O, Sb on O, Sb on Bi and Bi on Sb. Of the sites of O, only three were calculated. Net charges are in brackets, with any spin. With its electrons paired, each is taken at its usual charges, or, if it has none, at growing charges of both signs, up to one that is too great for it, and beyond 4 only as far as its ions' full charges lead. Unpaired electrons are tried where one of those states has a level for them. A listed state needn't be the defect's stable one anywhere in the gap, and at a high charge may include carriers that the host traps beside it. The supercell has 66 atoms, and its images lie 10.0 Å apart. There, at one mean-value k-point, away from Γ, VASP relaxed 175 defect structures with PBEsol, and then, with r²SCAN, each defect's best at each charge that it held. A relaxation stops, often at its first step in the second functional, once it is predicted to gain under 4 meV more in the first or 8 meV in the second, and that gain is counted. One that runs out of steps may have up to 50 meV left. The size correction (after Kumagai and Oba) uses a static permittivity of 18 to 54 by axis.", "A limit is the Fermi level at which the first of these native defects costs nothing, and says nothing of whether a dopant dissolves or is shallow.", "The remaining notes are on the crystal's structure and ground state.", "With spin–orbit coupling a gap in r²SCAN is usually too narrow, so it needn't be nearer the real one than the gap without."], "structure": {"cell": {"a": 6.643, "b": 7.032, "c": 7.62, "alpha": 73.5, "beta": 89.24, "gamma": 75.84}, "sites": [["Bi", "2i", 0.2611, 0.543, 0.3678], ["Bi", "2i", 0.2647, 0.4962, 0.8777], ["Bi", "2i", 0.4883, 0.009, 0.2557], ["Sb", "1a", 0, 0, 0], ["Sb", "1b", 0, 0, 0.5], ["O", "2i", 0.0942, 0.9279, 0.2687], ["O", "2i", 0.1118, 0.7026, 0.6189], ["O", "2i", 0.1141, 0.7017, 0.0355], ["O", "2i", 0.2738, 0.0576, 0.524], ["O", "2i", 0.2741, 0.0499, 0.9424], ["O", "2i", 0.4703, 0.3775, 0.1839], ["O", "2i", 0.4722, 0.3381, 0.6371]], "relaxed_in": "r²SCAN", "starting_structure": "a measured one from the Crystallography Open Database"}, "values": {"host_band_gap_eV": 3.53, "p_type_limit_above_valence_band_eV": 0.93, "n_type_limit_below_conduction_band_eV": null, "growth_for_these_limits": "the best for each doping"}, "ground_state": {"method": "r²SCAN", "program": "our DFT code", "energy_above_hull_meV_per_atom": 0, "magnetic_order": "none"}, "notes_on_the_results": {"notes": ["Aligned by the mean electrostatic potential, HSE06's valence-band top lies 0.51 eV below r²SCAN's, and its conduction-band bottom 0.22 eV above r²SCAN's, whose gap is 2.80 eV with the supercell's settings. These values leave out spin–orbit coupling, which narrows the ground state's gap by 0.25 eV. The chemical potentials are bounded by the crystal's competing phases, calculated in our DFT code with r²SCAN at 0 K, and by O₂ at 1000 K and 1 bar, with free energies from CODATA and the NIST-JANAF tables. Any lower form of its own formula is ignored.", "p-type limit: 0.93 eV, counted from the valence-band top into the gap. With the Fermi level there, the O vacancy (2+) costs nothing. This is in the growth that favours p-type doping most, with chemical potentials, counted from the elements at 0 K, of −1.56 eV for Bi, −3.28 eV for Sb and −1.10 eV for O, in equilibrium with O₂ gas at 1000 K and 1 bar and solid Bi₂O₃ from the Materials Project.", "In that growth, with the Fermi level at the valence-band top, the formation energies, in the order in which the donors would pin it, are −1.87 eV for the O vacancy (2+), −1.63 eV for Sb on Bi (2+), −3.09 eV for interstitial Bi (5+), −2.77 eV for Bi on O (5+), −1.54 eV for interstitial Bi (3+), −2.09 eV for Sb on O (5+), −1.89 eV for interstitial Sb (5+), −0.49 eV for Bi on O (4+, spin 1/2), −0.32 eV for interstitial Sb (3+), 0.36 eV for Bi on O (3+), 0.80 eV for Sb on O (4+, spin 1/2), 0.39 eV for the O vacancy (+, spin 1/2), 1.51 eV for Sb on O (3+), 0.62 eV for Sb on Bi (+, spin 1/2), 2.68 eV for O on Bi (3+), 2.44 eV for interstitial Sb (2+, spin 1/2), 3.29 eV for Bi on O (2+, spin 1/2), 5.55 eV for O on Sb (3+), 4.14 eV for O on Bi (2+, spin 1/2), 4.49 eV for Sb on O (2+, spin 1/2), 6.13 eV for O on Sb (2+, spin 1/2), 4.35 eV for O on Bi (+), 4.58 eV for Bi on O (+), 6.26 eV for Sb on O (+) and 6.93 eV for O on Sb (+). Around the O vacancy (2+), its 4 nearest Bi (at first 2.15 to 2.53 Å away) move by 0.1 to 0.4 Å outwards.", "n-type limit: not settled, since the whole cell rearranged around one form of O on Bi (5−) and one form of O on Sb (7−), which might pin first. The structures that did settle put it at 0.79 eV or more, counted from the conduction-band bottom into the gap. With the Fermi level at that value, the Bi vacancy (3−) costs nothing. This is with chemical potentials, counted from the elements at 0 K, of 0.00 eV for Bi, −0.34 eV for Sb and −2.19 eV for O, in equilibrium with elemental Bi and solid BiSbO₄ from the Materials Project.", "In that growth, with the Fermi level at the conduction-band bottom, the formation energies, in the order in which the acceptors would pin it, are −2.38 eV for the Bi vacancy (3−), −1.43 eV for Bi on Sb (2−), −2.88 eV for the Sb vacancy (5−), −1.03 eV for interstitial O (2−), −2.53 eV for O on Bi (5−), −0.71 eV for O on Sb (7−), −0.10 eV for O on Bi (4−, spin 1/2), 0.04 eV for the Sb vacancy (4−, spin 1/2), 0.72 eV for O on Sb (5−), 0.95 eV for O on Bi (3−), 1.46 eV for Sb on O (3−), 1.75 eV for Bi on O (3−), 2.53 eV for O on Sb (4−, spin 1/2), 0.73 eV for Bi on Sb (−, spin 1/2), 4.17 eV for O on Sb (3−, spin 1), 2.85 eV for Sb on O (2−, spin 1/2), 2.90 eV for Bi on O (2−, spin 1/2), 2.99 eV for O on Bi (2−, spin 1/2), 1.53 eV for interstitial O (−, spin 1/2), 2.79 eV for Sb on O (−), 3.28 eV for Bi on O (−), 6.74 eV for O on Sb (2−, spin 1/2), 5.58 eV for O on Bi (−) and 9.81 eV for O on Sb (−, spin 1). Where a defect costs more at a greater charge, by these energies it never takes that charge with the Fermi level in the gap. Around the Bi vacancy (3−), its 6 nearest O (at first 2.13 to 2.56 Å away) move about 0.25 Å outwards.", "HSE06 often falls short in a gap this wide. DD-RSH-CAM, a hybrid whose exact exchange follows the crystal's screening in r²SCAN, puts the band edges 4.2 eV apart, by our DFT code and without spin–orbit coupling. In oxides that is often 0.5 eV or more too wide. With its edges in place of HSE06's, the same defects would give a p-type limit of 1.38 eV. In our tests on four oxides and nitrides, published n-type limits lay within about 0.2 eV of DD-RSH-CAM's, and three p-type ones between the two hybrids'.", "Interstitial Bi (4+), interstitial Sb (4+), Sb on O (7+) and Sb on O (6+) are left out, since each doesn't hold that charge here, and takes electrons from the valence band or from distant atoms. O on Sb (6−) is left out, since it doesn't hold that charge here, and gives electrons to the conduction band or to distant atoms. Whether a defect holds a charge was tested only in PBEsol or r²SCAN, so a state that is left out might be held with the Fermi level between r²SCAN's band edge and HSE06's. A hole or an electron in a wide orbital that is made of a band's own states is taken to move with that band's edge from r²SCAN to HSE06. The formation energies above include that change, which is 0.51 eV for O on Bi (2+, spin 1/2), 0.51 eV for the Sb vacancy (4−, spin 1/2) and 0.51 eV for O on Sb (−, spin 1).", "The remaining notes are on the crystal's structure and ground state.", "Without spin–orbit coupling, a wide gap in r²SCAN of an oxide of Bi is typically within about 10% of the measured edge of absorption."]}, "run_times": {"this_property": ["Our DFT code, r²SCAN single point (22 atoms, 36 k-points): 13 s on 4 vCPUs (Intel Xeon 6975P-C).", "Our DFT code, HSE06 single point with band energies (22 atoms, 36 k-points, bands at 3 k-points): 4.4 min on 16 vCPUs (AMD EPYC).", "Our DFT code, r²SCAN single point with band energies (22 atoms, 60 k-points, bands at 4 k-points): 10 s on 16 vCPUs (AMD EPYC).", "Our DFT code, r²SCAN DFPT Γ-point phonons, permittivity and Born charges with their ground state (22 atoms, 48 k-points, further k-points of its own for the field's response): 2.1 min on 16 vCPUs (AMD EPYC).", "pydefect, finite-size charge corrections, 227 runs: 2 to 4 s each on 4 vCPUs (AMD EPYC), summing to 9.7 min.", "Our DFT code, r²SCAN DFPT permittivity and Born charges with their ground state (22 atoms, 48 k-points, further k-points of its own for the field's response): 4 s on one H100 GPU.", "Our DFT code, RPA@r²SCAN dielectric matrix at one q-point with its ground state (22 atoms, 2 k-points, 1,378 empty bands, 150 eV screening cutoff): 32 s on 16 vCPUs (AMD EPYC).", "Our DFT code, DD-RSH-CAM single point (22 atoms, 36 k-points): 2.4 min on 16 vCPUs (AMD EPYC).", "Our DFT code, DD-RSH-CAM's screened stand-in single point with band energies (22 atoms, 36 k-points, bands at 3 k-points): 6.4 min on 16 vCPUs (AMD EPYC).", "Its runs, timed or not, include those on the perfect crystal, and any on an element, but not those behind its hull of competing phases."]}}